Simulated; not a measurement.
{"property": "formation energy and charge levels of a defect in a 2D semiconductor or insulator", "host": "monolayer WSe₂ (2H) under 4% biaxial tension", "formula": "WSe2", "defect": "O on a site of Se", "symbol": "O_Se", "series": ["Atoms on a site of Se, in monolayer WSe₂ under 4% biaxial tension, with what is put in changing", "O_Se in monolayer WSe₂, with the biaxial strain changing"], "method": "Plane-wave PAW DFT in our DFT code, on a free-standing monolayer that repeats only in its plane, with no symmetry and no vibrations. r²SCAN+rVV10 made 57 rough relaxations in a cell of 48 sites at one k-point, from different sites, remade bonds, random moves and net spins, and from the lowest neutral shapes among 120 relaxations in the learned potential PET-MAD and in another. r²SCAN+rVV10 relaxed the lowest few at each charge in the main cell of 108 sites at Γ, and HSE06, which has no dispersion here, relaxed the lowest few of those, and each charge's shape at the next. r²SCAN+rVV10 also tried HSE06's lowest. rev-vdW-DF2 relaxed only r²SCAN+rVV10's lowest, or failing that HSE06's. Each of these three functionals has its own lattice, which is strained and held. Forces were brought under 0.025 eV/Å. The charges from −2 to +2 were tried. The screened hybrid is a single point on HSE06's structure. It is r²SCAN with a share of exact exchange that follows the sheet's calculated screening, from 6% at short range to 100% at long range. Spin–orbit coupling is only in the values that name it, which are single points with any moment along the normal. Each listed charge's lowest state in the main cell was tested by our DFT code's search for lower electronic states. A charged cell is corrected to a lone defect by our own form of the dielectric-slab correction (after Komsa and others, Phys. Rev. X 4, 031044), with r²SCAN+rVV10's static polarisabilities and the far atoms' potentials.", "lab_check_and_known_error": "This kind missed its lab check for levels, sites and ionisation energies, and passed it for the type of doping. The levels were measured by tunnelling in Mo and W dichalcogenides on substrates, while these sheets are free, and are themselves uncertain by 0.1 to 0.35 eV. With spin–orbit shifts added, HSE06's one-electron levels missed 21 measured depths by 0.30 eV on average (14% of the gap, against a mark of 10%), mostly by being shallower, and ordered 87% of clearly different pairs rightly. Its charge transition levels missed 12 by 0.29 eV (15%), the screened hybrid's by 0.27 (14%), and both ordered only 55% rightly. HSE06 had the measured type of doping in 24 of 26 cases, and the site, shape or spin in 10 of 14, some of them measured on thicker crystals, and two hosts' ionisation energies missed by 3% on average. Before doubtful measurements were set aside those were 25 of 29, 10 of 15 and, for three hosts, 6%. No formation energy was checked against a measurement. In r²SCAN+rVV10, and mostly in Mo and W dichalcogenides, a cell about twice as large moved formation energies and levels by 0.02 eV on average (under 1% of the mean energy or gap), though a shallow carrier's can move by 0.2. In that functional VASP repeated 49 formation energies to 0.02 eV on average (0.7% of their mean size), and 99 levels to under 0.01 eV (0.3% of the gap). In 59 cases from across this kind, a search with three times the starts found an HSE06 state that was over 0.1 eV lower (4% of a typical gap) at 10 of 195 charges, by up to 0.85 eV, though at none in a Mo or W dichalcogenide.", "definitions": "A defect counts as named while its guests stay near their sites and no other atom leaves its own by most of a bond. Other defects of the same atoms, such as swaps, weren't searched in full. Charge transition levels are thermodynamic, between the lowest shapes and spins found at each charge, and include the weakly screened energy of charging a sheet in vacuum. Of the band gaps, only the screened hybrid's and G₀W₀'s have that energy too, so a level just beyond another method's edge (a negative depth) can be inside a free sheet's gap. The screened hybrid's depths can be a few tenths of an eV too large, as its gap is mostly wider than G₀W₀'s and lacks spin–orbit coupling. A substrate or a dielectric would narrow the gap, and make donors and acceptors shallower. A carrier spreads over the cell if its mean weight on the outer half of the atoms is over 60% of that on all. A charge that is only such a carrier isn't counted, and a method that doesn't hold a charge has no value for its levels. A defect that is positive at mid-gap acts as a donor, and one that is negative as an acceptor, while a neutral one may still be a deep trap. There two charges are given where a level lies within 0.1 eV, and a neutral defect's spread carrier counts as given up. The screening length is 2π times the in-plane polarisability. One-electron levels are Kohn–Sham eigenvalues above that method's valence band, aligned by the far atoms with no charge correction. They're among the ten bands on either side of the last filled one, less those that spread over the cell. Without spin or spin–orbit coupling each holds two electrons. HSE06's solid reservoirs have r²SCAN+rVV10's cells, which are scaled to its own minimum unless they hold layers, chains or molecules. In a limit that is rich in one of the host's elements, the monolayer sets the other's, and no further compound is considered. A method in which the monolayer is unstable against its elements has no such limits. Heights count from the bent sheet, and nearest atoms are in Å from the defect's middle, with z along the normal. Moments are Hirshfeld's. A small v is a vacancy.", "notes": ["At the charge +2, r²SCAN+rVV10 didn't hold a further hole at the defect.", "At the charge +1, HSE06 didn't hold a further hole at the defect.", "At the charge -1, r²SCAN+rVV10 didn't hold a further electron at the defect.", "At the charge -2, r²SCAN+rVV10 didn't hold a further electron at the defect."], "host_values": {"lattice_constants_Å": {"HSE06": [3.419], "r²SCAN+rVV10": [3.431], "rev-vdW-DF2": [3.437]}, "bonds_in_HSE06_Å": {"W–Se": [2.55]}, "band_gap_eV": {"HSE06": 1.49, "screened hybrid": 1.95, "r²SCAN+rVV10": 1.12, "rev-vdW-DF2": 1.09, "r²SCAN+rVV10 with spin–orbit coupling": 0.96}, "valence_band_from_the_vacuum_eV": {"HSE06": -5.59, "screened hybrid": -5.85, "r²SCAN+rVV10": -5.4, "rev-vdW-DF2": -5.42, "r²SCAN+rVV10 with spin–orbit coupling": -5.26}, "static_screening_length_in_r²SCAN+rVV10_Å": 47.7, "formation_energy_eV_per_formula_unit": {"HSE06": -1.8, "r²SCAN+rVV10": -1.48, "rev-vdW-DF2": -1.35}}, "formation_energy_when_neutral_eV": {"from O₂ gas and solid Se (P3_121)": {"HSE06": -0.72, "r²SCAN+rVV10": -1.11, "rev-vdW-DF2": -1.25}, "on the two limits": "They are lower bounds, since a guest's own compounds with the host's elements may form first, which can raise them by several eV.", "W-rich, with O from O₂ gas": {"HSE06": -1.62, "r²SCAN+rVV10": -1.85, "rev-vdW-DF2": -1.93}, "Se-rich, with O from O₂ gas": {"HSE06": -0.72, "r²SCAN+rVV10": -1.11, "rev-vdW-DF2": -1.25}}, "charge_with_the_Fermi_level_at_mid_gap": {"HSE06": "0", "screened hybrid": "0", "r²SCAN+rVV10": "0", "rev-vdW-DF2": "0"}, "charges_stable_within_the_gap": {"HSE06": [0], "screened hybrid": [0]}, "charge_transition_levels": [], "agreement_of_the_methods": "HSE06, r²SCAN+rVV10 and rev-vdW-DF2 agree on the sign of the formation energy from the elements, and span 0.53 eV, or 42% of the largest. HSE06, screened hybrid, r²SCAN+rVV10 and rev-vdW-DF2 agree on its charge at mid-gap.", "states": [{"charge": 0, "method": "HSE06", "net_spin_μB": 0, "structure": "One O lies 0.65 Å inwards from a site of Se, with 3 W at 2.08 Å.", "Bader_charges_e": ["O -1.17"], "one_electron_levels_in_the_gap_eV": {"HSE06": [], "r²SCAN+rVV10 with spin–orbit coupling": []}, "nearest_atoms": ["O 0.00 0.00 0.90", "W 1.58 0.91 -0.10", "W 0.00 -1.82 -0.10", "W -1.58 0.91 -0.10", "Se 0.00 0.00 -1.88", "Se 1.66 2.87 1.56", "Se -1.65 -2.88 1.56", "Se 1.65 -2.88 1.56", "Se 3.32 0.01 1.56", "Se -3.32 0.01 1.56", "Se -1.67 2.87 1.56"]}], "run_times": ["r²SCAN+rVV10 single point in our DFT code (48 atoms): 34 s on 4 vCPUs (Intel Xeon).", "r²SCAN+rVV10 rough relaxations of the search, up to eight in turn, in our DFT code, 13 runs (48 atoms): 34 to 1,570 s each on 4 vCPUs (AMD EPYC, Intel Xeon).", "relaxations with a learned potential, and not DFT (48 atoms): 7 s on one shared H100.", "relaxations with the learned potential PET-MAD, and not DFT (48 atoms): 58 s on 16 vCPUs (Intel Xeon).", "r²SCAN+rVV10 single point in our DFT code, 3 runs (108 atoms): 101 to 159 s each on 16 vCPUs (Intel Xeon).", "r²SCAN+rVV10 relaxation in our DFT code, 6 runs (108 atoms): 75 to 1,242 s each on 16 vCPUs (AMD EPYC, Intel Xeon).", "HSE06 single point in our DFT code (108 atoms): 774 s on 16 vCPUs (Intel Xeon).", "HSE06 relaxation in our DFT code (108 atoms): 344 s on 16 vCPUs (Intel Xeon).", "HSE06 relaxation in our DFT code (108 atoms): 22 s on one H100.", "HSE06 search for a lower electronic state in our DFT code (108 atoms): 79 s on one H100.", "r²SCAN+rVV10 search for a lower electronic state in our DFT code (108 atoms): 486 s on 16 vCPUs (AMD EPYC).", "screened hybrid single point in our DFT code (108 atoms): 39 s on one H100.", "screened hybrid single point with a search for a lower electronic state in our DFT code (108 atoms): 57 s on one H100.", "rev-vdW-DF2 single point in our DFT code (108 atoms): 129 s on 16 vCPUs (Intel Xeon).", "rev-vdW-DF2 relaxation with a search for a lower electronic state in our DFT code (108 atoms): 185 s on 16 vCPUs (Intel Xeon).", "r²SCAN+rVV10 spin–orbit single point in our DFT code (108 atoms): 14 s on one H100.", "r²SCAN+rVV10 spin–orbit single point with a search for a lower electronic state in our DFT code (108 atoms): 26 s on one H100."]}